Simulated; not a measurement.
{"formula": "Pt2AsTe", "space_group": "R3m", "property": "relaxed structure and formation energy", "method": {"name": "r²SCAN+rVV10", "program": "our DFT code", "known_error": "On layered crystals in our tests, it missed measured formation enthalpies by 0.08 eV per atom and volumes by 1.9% on average. Its competing phases and elements may have used any of our builds. Put on one zero, their energies agreed within 0.13 meV per atom in nine of ten, but about one magnetic run in fifty ended in another state."}, "notes": ["A learned potential took the relaxation's first steps, and DFT finished it. No distortion of lower symmetry was looked for, except any that an order of spins or orbitals brings, so the crystal may be unstable against one.", "The values with spin–orbit coupling rest on a further run, with no atom moved. All the others leave it out. In our tests on six compounds, our DFT code and VASP differed by 0.01 eV per atom on average in the coupling's effect on the formation energy.", "The hull is built from a list of measured and predicted phases of these elements, in the same method. Most of those were relaxed by a learned potential and then loosely by DFT, which in a few left the potential's cell as it was.", "In our tests the cohesive energies of 22 transition metals missed by 0.4 eV per atom on average, and a compound carries its elements' errors in proportion.", "The states at the Fermi level are averaged over about 0.1 eV.", "A label such as Pt1 counts that element's sites, in the structure's order.", "The formation energy is relative to fcc Pt, grey As and trigonal Te.", "Our list of phases has no other structure of this formula, so none was compared."], "structure": {"cell": {"a": 3.852, "c": 19.552}, "sites": [["Pt", "3a", 0, 0, 0], ["Pt", "3a", 0, 0, 0.2526], ["As", "3a", 0, 0, 0.5382], ["Te", "3a", 0, 0, 0.7355]], "relaxed_in": "r²SCAN+rVV10", "before_relaxation": {"source": "a calculated one from the Alexandria database", "space_group": "R3m", "cell": {"a": 3.888, "c": 19.826}, "sites": [["Pt", "3a", 0, 0, 0], ["Pt", "3a", 0, 0, 0.2519], ["As", "3a", 0, 0, 0.537], ["Te", "3a", 0, 0, 0.7351]]}}, "values": {"formation_energy_eV_per_atom": -0.297, "energy_above_hull_meV_per_atom": 112, "cohesive_energy_eV_per_atom": 4.75, "band_gap_eV": 0.0, "states_at_fermi_level_per_eV_per_atom": 0.38, "unenhanced_sommerfeld_coefficient_mJ_per_K2_per_mol_of_atoms": 0.89, "density_g_per_cm3": 11.75, "volume_Å3_per_atom": 20.94, "magnetic_order": "none", "formation_energy_with_spin_orbit_eV_per_atom": -0.273, "band_gap_with_spin_orbit_eV": 0.0, "states_at_fermi_level_with_spin_orbit_per_eV_per_atom": 0.38, "dimensions_of_bonding": 2, "is_polar": true, "nearest_neighbours_Å": {"Pt–As": 2.41, "Pt–Te": 2.6}, "neighbours": {"Pt1": "3 Te at 2.60 Å and 3 Pt at 2.73 Å", "Pt2": "3 As at 2.41 Å and 3 Pt at 2.73 Å", "As": "3 Pt at 2.41 Å", "Te": "3 Pt at 2.60 Å"}, "lowest_mixture_of_other_formulas": [{"formula": "PtTe", "space_group": "R-3m", "share_of_atoms": 0.5, "formation_energy_eV_per_atom": -0.367, "structure_is_from": "the Materials Project"}, {"formula": "PtAs2", "space_group": "Pa-3", "share_of_atoms": 0.281, "formation_energy_eV_per_atom": -0.599, "structure_is_from": "the Materials Project"}, {"formula": "Pt5As2", "space_group": "C2/c", "share_of_atoms": 0.219, "formation_energy_eV_per_atom": -0.26, "structure_is_by_analogy": true}], "energy_above_that_mixture_meV_per_atom": 112}, "notes_on_the_results": {"notes": ["Through its 3 Te, Pt1 shares corners with 6 Pt (Pt–Te–Pt 96°). Through its 3 As, Pt2 shares corners with 6 Pt (Pt–As–Pt 106°).", "The strongest bonds, judged by their lengths, form layers, and the shortest contact between those is As–Te at 3.47 Å.", "No lower state came from starting with parallel spins."]}, "run_times": {"relaxation_and_ground_state": ["The learned potential PET-MAD, first guess at the structure, which DFT may not use (4 atoms): 14 s on 4 vCPUs (AMD EPYC).", "Our DFT code, r²SCAN+rVV10 single point, 4 runs (4 atoms): from 9 s (108 k-points, spin-polarised) to 16 s (400 k-points, spin-polarised, light settings) on 4 vCPUs (Intel Xeon), summing to 50 s.", "Our DFT code, r²SCAN+rVV10 relaxation (4 atoms, 500 k-points, 8 steps): 31 s on 4 vCPUs (Intel Xeon).", "Our DFT code, r²SCAN+rVV10 relaxation (4 atoms, 2,916 k-points, 6 steps): 29 s on 16 vCPUs (Intel Xeon).", "Our DFT code, r²SCAN+rVV10 single point with band energies (4 atoms, 500 k-points, bands at 300 k-points): 25 s on 4 vCPUs (Intel Xeon).", "Our DFT code, r²SCAN+rVV10 single point with density of states (4 atoms, 1,728 k-points): 35 s on 4 vCPUs (Intel Xeon).", "Our DFT code, r²SCAN+rVV10+SOC single point with density of states (4 atoms, 1,728 k-points): 17 s on 16 vCPUs (AMD EPYC).", "Together these used 23 vCPU-minutes."]}}